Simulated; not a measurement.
{"step": "Ir(CH2CHCH2)3* → Ir(CH2CHCH2)2* + CH2CHCH2*", "covered_by": "CH2CHCH2*, 4 in the cell, or 2.2 a nm²", "face": "Ir(211)", "about": "Part of a network of reactions for the thermal atomic layer deposition of Ir on itself. The slab was cut from the crystal at rev-vdW-DF2's lattice (a = 3.859 Å), and is 8.5 Å thick, with its lowest 50% of atoms held. It has (111) terraces three atoms wide, between (100) steps. In rev-vdW-DF2's tests of this slab with Cl, CO and an adatom, a finer k-mesh than the energies' moved an energy of adsorption by up to 0.008 eV (0.4%), a wider cell (where the site was the same) by 0.009 eV (0.5%), and more held layers by 0.02 eV (1.2%), where the percentages are of those energies' mean size.", "method": "Plane-wave PAW DFT in our DFT code. rev-vdW-DF2 made the structures and vibrations, from starts that learned potentials proposed, and r²SCAN+rVV10, optB88-vdW and RPBE are single points on those structures. optB88-vdW is close kin to rev-vdW-DF2, so their agreement shows little. RPBE has no dispersion, so it binds large fragments too weakly, to the slab and to each other. A star marks what is adsorbed. Energies are electronic, with no zero-point energy unless they say so. PET-MAD ran with D3 dispersion. The slab is Ir120, with its lowest 60 atoms held, in a cell of 1.82 nm² by 25 Å, with a dipole correction. Its k-mesh is 2×2 shifted for structures and 2×2 shifted for energies, which are extrapolated from a Gaussian smearing of 0.2 eV. Each energy had a search for lower electronic states. rev-vdW-DF2's also tested for a magnet, and the other methods have spin only where it found one. In a bond or a structure the slab's atoms are marked (s) and the layer's (l), and z is from the slab's highest atom under the layer alone. Atoms count as bonded within 1.22 times the sum of their covalent radii plus 0.1 Å, and hollows of different stacking aren't told apart. Wavenumbers are with the slab held still, so by the reduced mass the stretch of a bond to one of its atoms is too low, by up to about half where that atom is much the lighter. The layer is held still too, so the stretch of a heavy atom's bond to one of its light atoms can be several times too low. The layer's copies are spectators, and whatever the equation names is added to them. Every structure has that same count, which stay whole on the slab but are arranged anew, and its energy is taken against the layer alone, as its own search arranged it, which needn't be the lowest way. What is added can squeeze the spectators into the rest of a small cell, which can cost more than on a wide face at this coverage. Only a metal atom that is added, bare or in a complex, may bond to spectators, and not if one of its ligands is their like. Any other bond to one counts as another species, and so as another step. Whether such a layer would form, or last at a process's temperature, isn't tested here. Each reactant and product is at its lowest found, in a cell of its own with the whole layer. But Ir(CH2CHCH2)3* was sought by landing the free molecule, so a lower form may lie behind a barrier. A path may pass through such a form, and the values still count from the given one.", "the_layer_alone_in_rev-vdW-DF2": {"copies_by_their_bonds": {"C to 1 Ir (×3)": 4}}, "search": "The learned potential PET-MAD began 32 scans, tried tops in 64 further arrangements of the spectators, and refined the lowest. DFT tried 3 of its lowest paths, and a lower one may exist. Moves between sites, of the spectators too, are taken to be faster than the step.", "known_errors": ["Against 15 barriers of small molecules on Ru, Rh, Ir and NiAl, derived from measurements (three are those of functionals that match molecular beams, one of them RPBE), the mean absolute error was 0.41 eV (46% of the mean size) in rev-vdW-DF2, 0.50 (55%) in r²SCAN+rVV10, 0.35 (39%) in optB88-vdW and 0.16 (18%) in RPBE. On average rev-vdW-DF2 put the 7 from the gas 0.56 eV (77%) too low, the 5 splittings on the surface 0.29 eV (31%) too low and the 3 recombinations 0.28 eV (22%) too high. In rev-vdW-DF2, 29 differences between them of over 0.2 eV (0.87 on average) were 58% off, and 86% had the right sign. So rev-vdW-DF2 missed our pass mark (0.2 eV and 25%, with differences under 50% off and 85% right in sign). RPBE met it. Trends between faces are barely tested. No measured case had a halogen, a precursor or a large ligand, or was on Mo or a silicide.", "In all 26 whole reactions that were checked against tabulated enthalpies (of metal halides, carbonyls and RuO₄), all four methods put the way from the gaseous precursor to the film too far uphill, by a mean 1.6 to 1.9 eV a molecule (47% to 57% of the mean size). Their spread doesn't show this error, and how it's shared among the steps is unknown.", "That check is of clean faces. Among spectators only two values were checked, water's binding among O on Ru and CO's barrier to burning among O on Rh (with 0.44 of a layer, against the measured 0.5), and the mean absolute error was 0.18 eV (20% of the mean size) in rev-vdW-DF2, 0.33 (37%) in r²SCAN+rVV10, 0.18 (21%) in optB88-vdW and 0.27 (30%) in RPBE. These are too few for a pass.", "A lower arrangement may exist. A fragment that is no step's reactant has seldom had such a start.", "Of 161 random states and tops on covered faces, a search twice as long from another seed found one lower by over 0.1 eV for 29 (18%), by 1.12 eV at most, and only a higher one for 25. It found one for 1 of the 2 that had none.", "In 14 random cases with no spin in the narrower cells, VASP's r²SCAN+rVV10 gave the saddles' heights over their two ends within 0.008 eV of this program's on average (1.0% of their mean size), and 0.04 eV at worst."], "outcome": "The top is a saddle that was converged on DFT's forces, with a negative curvature along its mode. DFT relaxations from its two sides gave the structures before and after it. Those could stop at 0.05 eV/Å, so either may be a shelf and no true minimum.", "top_above_the_reactants_eV": {"covered": {"rev-vdW-DF2": 0.39, "r²SCAN+rVV10": 0.56, "optB88-vdW": 0.19, "RPBE": -0.03, "range": "0.59 eV, 202% of their mean size (0.37 eV without RPBE)"}, "clean": {"rev-vdW-DF2": 0.21, "r²SCAN+rVV10": 0.23, "optB88-vdW": 0.19, "RPBE": 0.16}}, "top_above_the_free_molecule_eV": {"covered": {"rev-vdW-DF2": -2.29, "r²SCAN+rVV10": -2.78, "optB88-vdW": -2.3, "RPBE": 1.06, "range": "3.84 eV, 182% of their mean size (0.49 eV without RPBE)", "signs": "differ, but only by RPBE's"}, "clean": {"rev-vdW-DF2": -5.31, "r²SCAN+rVV10": -6.09, "optB88-vdW": -5.13, "RPBE": -2.7}}, "rise_of_the_top_from_the_clean_face_eV": {"rev-vdW-DF2": 3.02, "r²SCAN+rVV10": 3.31, "optB88-vdW": 2.83, "RPBE": 3.76, "range": "0.93 eV, 29% of their mean size (0.48 eV without RPBE)", "signs": "agree"}, "entrance": {"about": "A rough estimate of what it costs to get through the layer. PET-MAD pressed the molecule through the layer onto the slab and lifted it off in several ways, and DFT relaxed only the highest point of the lowest one or two, with the height of its centre held and springs that keep its bonds from stretching far, which can raise it. A point whose layer then moved by over 0.8 Å is passed over, so the easiest way in may be lower. It lay 2.0 Å from the slab. That is no saddle, it includes any rearranging of the layer, and the factor has no entropy. In rev-vdW-DF2 it takes 1.5 eV/Å to hold it there, so it's on a steep slope, and the top lies elsewhere. The layer moved by up to 0.5 Å in that relaxation, so a point further in may lie higher.", "above_the_free_molecule_eV": {"rev-vdW-DF2": 0.86, "r²SCAN+rVV10": 0.46, "optB88-vdW": 0.91, "RPBE": 3.89, "range": "3.43 eV, 224% of their mean size (0.45 eV without RPBE)", "signs": "agree"}, "°C": [200, 300, 400], "log10_Boltzmann_factor": {"rev-vdW-DF2": [-9.1, -7.5, -6.4], "r²SCAN+rVV10": [-4.9, -4.0, -3.4], "optB88-vdW": [-9.7, -8.0, -6.8], "RPBE": [-41.4, -34.2, -29.1], "range": [36.5, 30.2, 25.7], "range_without_RPBE": [4.8, 4.0, 3.4]}}, "rates": {"about": "By transition-state theory, at kT/h over the highest in free energy of the top and the two sides, with no tunnelling, diffusion or count of equivalent paths. Where two fragments meet, a constant is per site, and is to be multiplied by both coverages. The adsorbate's atoms vibrate harmonically on a rigid slab, with imaginary modes and those under 50 cm⁻¹ raised to that, which understates the entropy of what is loosely bound. They leave out the layer's own vibrations and the entropy of its arrangements. The products apart have no energy here, so no rise to them is counted.", "°C": [200, 300, 400], "forward": {"rev-vdW-DF2_zero_point_change_to_the_top_eV": 0.0, "rev-vdW-DF2_prefactor_over_the_top_at_300_°C_per_s": "1.5e+13", "log10_rate_constant_per_s": {"rev-vdW-DF2": [8.9, 9.7, 10.3], "r²SCAN+rVV10": [7.2, 8.2, 9.0], "optB88-vdW": [11.1, 11.5, 11.8], "RPBE": [13.0, 13.1, 13.1], "range": [5.8, 4.9, 4.1], "range_without_RPBE": [3.9, 3.3, 2.8]}}, "from_the_gas": {"about": "Of an ideal gas that is trapped at every collision, and then either leaves or takes this step, on 15 sites a nm². It assumes a free way to where the path begins, which may be a ready hole in the layer, so the real chance may be orders of magnitude lower, as by the entrance's factor.", "collisions_per_site_and_s_at_10_Pa": [4500.0, 4100.0, 3800.0], "log10_chance_per_collision_if_the_way_in_is_free": {"rev-vdW-DF2": [0.0, 0.0, 0.0], "r²SCAN+rVV10": [0.0, 0.0, 0.0], "optB88-vdW": [0.0, 0.0, 0.0], "RPBE": [-18.4, -16.3, -14.8], "range": [18.4, 16.3, 14.8], "range_without_RPBE": [0.0, 0.0, 0.0]}}}, "in_rev-vdW-DF2": {"apart": {"Ir(CH2CHCH2)3*": "Ir to 5 Ir; C to 1 Ir (×4); C to 2 Ir; H to 1 Ir"}, "along_the_path": {"before": {"eV_against_the_top_on_the_structures_mesh": -0.17, "parting_Ir1–C23_Å": 2.13, "bonded": "Ir to 3 Ir; C to 1 Ir (×5)"}, "top": {"eV_against_the_top_on_the_structures_mesh": 0.0, "parting_Ir1–C23_Å": 2.33, "bonded": "Ir to 3 Ir; C to 1 Ir (×6)"}, "after": {"eV_against_the_top_on_the_structures_mesh": -0.31, "parting_Ir1–C23_Å": 2.98, "bonded": "Ir to 3 Ir; C to 1 Ir (×6)"}}, "at_the_top": {"bonds_to_the_slab_Å": {"Ir1–Ir(s)": [2.55, 2.57, 2.7], "C2–Ir(s)": [2.12], "C5–Ir(s)": [2.15], "C15–Ir(s)": [2.17], "C18–Ir(s)": [2.1], "C21–Ir(s)": [2.15], "C23–Ir(s)": [2.48]}, "own_bonds_Å": {"C2–C5": 1.5, "Ir1–C7": 2.08, "C5–C7": 1.5, "Ir1–C10": 2.15, "Ir1–C13": 2.15, "C10–C13": 1.43, "C13–C15": 1.48, "C18–C21": 1.48, "Ir1–C23": 2.33, "C21–C23": 1.47}, "bader_charge_e": -0.38, "bader_charges_e": {"Ir1": 0.33, "C2": -0.14, "C5": -0.09, "C7": -0.09, "C10": -0.12, "C13": -0.09, "C15": -0.11, "C18": -0.13, "C21": -0.08, "C23": -0.12}, "work_function_eV": {"the_layer_alone": 4.33, "with_it": 4.07}, "wavenumbers_cm-1": "145i 68 77 109 117 136 146 174 180 184 219 266 313 329 388 409 419 444 447 474 503 540 545 604 639 640 689 719 735 775 838 879 890 900 906 928 954 964 986 990 1008 1012 1024 1035 1071 1093 1118 1161 1164 1174 1184 1303 1314 1346 1377 1384 1389 1396 1400 1444 2905 2912 2913 2933 2933 2962 2978 2980 2981 2992 2994 3004 3008 3071 3078", "to_the_nearest_spectators_Å": ["H16–H(l) 1.98", "H6–H(l) 2.08", "C2–H(l) 2.36"], "structure_Å": "Ir1 0.00 0.00 1.59; C2 0.93 4.00 1.99; H3 1.80 4.60 2.31; H4 0.04 4.29 2.57; C5 1.19 2.52 2.07; H6 2.23 2.27 2.33; C7 0.19 1.68 2.80; H8 -0.80 2.15 2.84; H9 0.50 1.39 3.82; C10 -1.09 -0.91 3.20; H11 -1.74 -0.19 3.71; H12 -0.45 -1.49 3.87; C13 -1.53 -1.47 1.96; H14 -2.46 -1.10 1.52; C15 -1.01 -2.73 1.39; H16 -1.82 -3.46 1.24; H17 -0.21 -3.16 2.00; C18 3.11 -2.86 1.75; H19 4.14 -3.26 1.74; H20 2.50 -3.31 2.54; C21 3.05 -1.38 1.73; H22 4.00 -0.85 1.59; C23 2.02 -0.69 2.52; H24 2.35 0.26 2.94; H25 1.52 -1.34 3.24; Ir(s) -0.91 0.20 -0.81; Ir(s) 1.87 -0.79 0.04; Ir(s) 1.03 1.93 0.01; Ir(s) 0.51 4.53 -0.01; Ir(s) -0.29 -2.49 -0.65; Ir(s) 2.16 -3.41 -0.05; H(l) -3.02 -4.52 2.40; H(l) 3.44 3.65 1.36; H(l) 0.47 6.25 2.53"}}, "notes": ["Where a top lies below the reactants or the products, the barrier is only the rise to the higher of those.", "In RPBE the reactant lies above the free molecule at this structure, so barriers and rates from that state mean little there."], "run_times": ["a search for a fragment's layers with the learned potential PET-MAD (216 atoms): 9,432 s on 16 vCPUs (Intel Xeon).", "anneals by molecular dynamics, and relaxations with a learned potential, and not DFT (152 atoms): 56 s on one shared H100.", "relaxations with a learned potential, and not DFT (152 atoms): 1 s on one shared H100.", "rev-vdW-DF2 relaxation of a slab in our DFT code, 4 runs (152 atoms): 347 to 2,165 s each on 16 vCPUs (AMD EPYC, Intel Xeon).", "rev-vdW-DF2 single point on a slab in our DFT code, with a search for lower electronic states, 4 runs (152 to 177 atoms): 69 to 543 s each on 16 vCPUs (AMD EPYC).", "a search for a fragment's poses with the learned potential PET-MAD (145 atoms): 1,991 s on 16 vCPUs (Intel Xeon).", "a search for a step's saddles with the learned potential PET-MAD, 2 runs (145 to 177 atoms): 1,881 to 4,194 s each on 16 vCPUs (Intel Xeon).", "a search for a fragment's poses among spectators with the learned potential PET-MAD (177 atoms): 1,872 s on 16 vCPUs (AMD EPYC).", "rev-vdW-DF2 search for a saddle and its ends in our DFT code, with the learned potential PET-MAD choosing the steps (177 atoms): 4,217 s on 16 vCPUs (Intel Xeon).", "r²SCAN+rVV10 single point on a slab in our DFT code, with a search for lower electronic states, 2 runs (152 to 177 atoms): 285 to 386 s each on 16 vCPUs (AMD EPYC, Intel Xeon).", "optB88-vdW single point on a slab in our DFT code, with a search for lower electronic states, 2 runs (152 to 177 atoms): 121 to 209 s each on 16 vCPUs (Intel Xeon).", "RPBE single point on a slab in our DFT code, with a search for lower electronic states, 2 runs (152 to 177 atoms): 87 to 100 s each on 16 vCPUs (Intel Xeon).", "rev-vdW-DF2 force constants of an adsorbate by finite differences in our DFT code, 5 runs (177 atoms): 1,264 to 2,766 s each on 16 vCPUs (AMD EPYC, Intel Xeon)."]}